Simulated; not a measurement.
{"formula": "La6SbAs2S3", "space_group": "C2/m", "property": "Mössbauer parameters", "of": {"nucleus": "121Sb"}, "method": {"name": "r²SCAN+rVV10", "program": "dft", "known_error": "In our tests its isomer shifts missed 16 measured ones by 0.5 mm/s on average, and its quadrupole couplings missed 83 measured ones of various elements, three of them Sb's, by 10% in the median."}, "notes": ["The parameters are for atoms at rest. Velocities are for the γ ray of 37.13 keV. The coupling is eQVzz, for the ground level's tabulated quadrupole moment Q of −543 mb (Stone, IAEA, INDC(NDS)-0833, 2021).", "The isomer shift is against InSb, from the density at the nucleus by a straight line that is fitted to the measured shifts of 16 sites. In our tests that line put InSb itself at +0.47 mm/s, and not at zero. How well it ranks similar crystals hasn't been tested.", "Spin–orbit coupling is left out, which can move the gradients at and beside Sb. In our tests it moved some heavy elements' by next to nothing, and Bi's in Bi₂Se₃ by over half."], "caution": "Some of these results are doubtful; see the notes after them.", "structure": {"cell": {"a": 18.707, "b": 4.314, "c": 8.59, "beta": 102.56}, "sites": [["La", "4i", 0.1667, 0, 0.5839], ["La", "4i", 0.172, 0, 0.0861], ["La", "4i", 0.5001, 0, 0.2652], ["Sb", "2a", 0, 0, 0], ["As", "4i", 0.3326, 0, 0.6659], ["S", "2c", 0, 0, 0.5], ["S", "4i", 0.3344, 0, 0.1678]], "relaxed_in": "r²SCAN+rVV10", "starting_structure": "a calculated one from the Alexandria database"}, "values": {"sites": {"Sb": {"isomer_shift_mm_per_s": 1.11, "quadrupole_coupling_mm_per_s": -0.64, "Vzz_1e21_V_per_m2": 1.47, "asymmetry": 0.7, "Vzz_axis": "at 50° to its shortest bond (to La)"}}}, "ground_state": {"method": "r²SCAN+rVV10", "program": "dft", "energy_above_hull_meV_per_atom": 25, "magnetic_order": "none"}, "notes_on_the_results": {"notes": ["At Sb, a coarser mesh of k-points changes the quadrupole coupling by 0.06 mm/s.", "By Löwdin's projections, Sb's valence shell holds 1.49 s and 3.84 p electrons, of which the p orbital along the axis of Vzz holds 1.29 electrons, and the two across it 1.28 each on average. These counts move charge from anions to cations, so they compare only between sites with like neighbours, and to about 0.03 electron. In our tests an imbalance of under 0.2 electron followed the gradient poorly. In a few test crystals an s electron was worth about −19 mm/s of shift, and a p electron +1."]}, "run_times": {"this_property": ["r²SCAN+rVV10 single point with electric field gradients, 2 runs (12 atoms): 16 s (288 k-points) and 29 s (648 k-points) on 16 vCPUs (AMD EPYC).", "r²SCAN+rVV10 single point (12 atoms, 288 k-points): 40 s on 16 vCPUs (AMD EPYC).", "Together these used 23 vCPU-minutes."]}}